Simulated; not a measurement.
{"property": "formation energy and charge levels of a defect in a 2D semiconductor or insulator", "host": "monolayer MoS₂ (2H) under 2% biaxial tension", "formula": "MoS2", "defect": "S on a site of Mo", "symbol": "S_Mo", "series": ["Atoms on a site of Mo, in monolayer MoS₂ under 2% biaxial tension, with what is put in changing", "S_Mo in monolayer MoS₂, with the biaxial strain changing"], "method": "Plane-wave PAW DFT in our DFT code, on a free-standing monolayer that repeats only in its plane, with no symmetry and no vibrations. r²SCAN+rVV10 made 83 rough relaxations in a cell of 48 sites at one k-point, from different sites, remade bonds, random moves and net spins, and from the lowest neutral shapes among 120 relaxations in the learned potential PET-MAD and in another. r²SCAN+rVV10 relaxed the lowest few at each charge in the main cell of 108 sites at Γ, and HSE06, which has no dispersion here, relaxed the lowest few of those, and each charge's shape at the next. r²SCAN+rVV10 also tried HSE06's lowest. rev-vdW-DF2 relaxed only r²SCAN+rVV10's lowest, or failing that HSE06's. Each of these three functionals has its own lattice, which is strained and held. Forces were brought under 0.025 eV/Å. The charges from −2 to +2 were tried. The screened hybrid is a single point on HSE06's structure. It is r²SCAN with a share of exact exchange that follows the sheet's calculated screening, from 6% at short range to 100% at long range. Spin–orbit coupling is only in the values that name it, which are single points with any moment along the normal. Each listed charge's lowest state in the main cell was tested by our DFT code's search for lower electronic states. A charged cell is corrected to a lone defect by our own form of the dielectric-slab correction (after Komsa and others, Phys. Rev. X 4, 031044), with r²SCAN+rVV10's static polarisabilities and the far atoms' potentials.", "lab_check_and_known_error": "This kind missed its lab check for levels, sites and ionisation energies, and passed it for the type of doping. The levels were measured by tunnelling in Mo and W dichalcogenides on substrates, while these sheets are free, and are themselves uncertain by 0.1 to 0.35 eV. With spin–orbit shifts added, HSE06's one-electron levels missed 21 measured depths by 0.30 eV on average (14% of the gap, against a mark of 10%), mostly by being shallower, and ordered 87% of clearly different pairs rightly. Its charge transition levels missed 12 by 0.29 eV (15%), the screened hybrid's by 0.27 (14%), and both ordered only 55% rightly. HSE06 had the measured type of doping in 24 of 26 cases, and the site, shape or spin in 10 of 14, some of them measured on thicker crystals, and two hosts' ionisation energies missed by 3% on average. Before doubtful measurements were set aside those were 25 of 29, 10 of 15 and, for three hosts, 6%. No formation energy was checked against a measurement. In r²SCAN+rVV10, and mostly in Mo and W dichalcogenides, a cell about twice as large moved formation energies and levels by 0.02 eV on average (under 1% of the mean energy or gap), though a shallow carrier's can move by 0.2. In that functional VASP repeated 49 formation energies to 0.02 eV on average (0.7% of their mean size), and 99 levels to under 0.01 eV (0.3% of the gap). In 59 cases from across this kind, a search with three times the starts found an HSE06 state that was over 0.1 eV lower (4% of a typical gap) at 10 of 195 charges, by up to 0.85 eV, though at none in a Mo or W dichalcogenide.", "definitions": "A defect counts as named while its guests stay near their sites and no other atom leaves its own by most of a bond. Other defects of the same atoms, such as swaps, weren't searched in full. Charge transition levels are thermodynamic, between the lowest shapes and spins found at each charge, and include the weakly screened energy of charging a sheet in vacuum. Of the band gaps, only the screened hybrid's and G₀W₀'s have that energy too, so a level just beyond another method's edge (a negative depth) can be inside a free sheet's gap. The screened hybrid's depths can be a few tenths of an eV too large, as its gap is mostly wider than G₀W₀'s and lacks spin–orbit coupling. A substrate or a dielectric would narrow the gap, and make donors and acceptors shallower. A carrier spreads over the cell if its mean weight on the outer half of the atoms is over 60% of that on all. A charge that is only such a carrier isn't counted, and a method that doesn't hold a charge has no value for its levels. A defect that is positive at mid-gap acts as a donor, and one that is negative as an acceptor, while a neutral one may still be a deep trap. There two charges are given where a level lies within 0.1 eV, and a neutral defect's spread carrier counts as given up. The screening length is 2π times the in-plane polarisability. One-electron levels are Kohn–Sham eigenvalues above that method's valence band, aligned by the far atoms with no charge correction. They're among the ten bands on either side of the last filled one, less those that spread over the cell. Without spin or spin–orbit coupling each holds two electrons. HSE06's solid reservoirs have r²SCAN+rVV10's cells, which are scaled to its own minimum unless they hold layers, chains or molecules. In a limit that is rich in one of the host's elements, the monolayer sets the other's, and no further compound is considered. A method in which the monolayer is unstable against its elements has no such limits. Heights count from the bent sheet, and nearest atoms are in Å from the defect's middle, with z along the normal. Moments are Hirshfeld's. A small v is a vacancy.", "notes": ["In HSE06 the level to the charge +2 lies well inside the valence band, and isn't listed.", "In r²SCAN+rVV10 the level to the charge -2 lies well inside the conduction band, and isn't listed.", "In HSE06 the charge +1 is stable over less than 0.15 eV, which is within the method's error."], "host_values": {"lattice_constants_Å": {"HSE06": [3.213], "r²SCAN+rVV10": [3.236], "rev-vdW-DF2": [3.233]}, "bonds_in_HSE06_Å": {"Mo–S": [2.4]}, "band_gap_eV": {"HSE06": 1.75, "screened hybrid": 2.24, "r²SCAN+rVV10": 1.29, "rev-vdW-DF2": 1.31, "r²SCAN+rVV10 with spin–orbit coupling": 1.29}, "valence_band_from_the_vacuum_eV": {"HSE06": -6.28, "screened hybrid": -6.51, "r²SCAN+rVV10": -6.02, "rev-vdW-DF2": -6.06, "r²SCAN+rVV10 with spin–orbit coupling": -6.01}, "static_screening_length_in_r²SCAN+rVV10_Å": 43.9, "formation_energy_eV_per_formula_unit": {"HSE06": -2.88, "r²SCAN+rVV10": -2.74, "rev-vdW-DF2": -2.64}}, "formation_energy_when_neutral_eV": {"from α-S and bcc Mo": {"HSE06": 6.62, "r²SCAN+rVV10": 6.01, "rev-vdW-DF2": 5.63}, "Mo-rich": {"HSE06": 8.07, "r²SCAN+rVV10": 7.38, "rev-vdW-DF2": 6.95}, "S-rich": {"HSE06": 3.74, "r²SCAN+rVV10": 3.27, "rev-vdW-DF2": 2.99}}, "charge_with_the_Fermi_level_at_mid_gap": {"HSE06": "0", "screened hybrid": "0", "r²SCAN+rVV10": "0", "rev-vdW-DF2": "0"}, "charges_stable_within_the_gap": {"HSE06": [1, 0, -1], "screened hybrid": [1, 0, -1]}, "charge_transition_levels": [{"transition": "(+1/0)", "from_the_vacuum_eV": {"HSE06": -6.19, "screened hybrid": -6.2, "r²SCAN+rVV10": -6.23, "rev-vdW-DF2": -6.29, "r²SCAN+rVV10 with spin–orbit coupling": -6.22}, "above_the_valence_band_eV": {"HSE06": 0.09, "screened hybrid": 0.31, "r²SCAN+rVV10": -0.21, "rev-vdW-DF2": -0.23, "r²SCAN+rVV10 with spin–orbit coupling": -0.21}, "below_the_conduction_band_eV": {"HSE06": 1.66, "screened hybrid": 1.93, "r²SCAN+rVV10": 1.51, "rev-vdW-DF2": 1.54, "r²SCAN+rVV10 with spin–orbit coupling": 1.5}}, {"transition": "(0/-1)", "from_the_vacuum_eV": {"HSE06": -4.88, "screened hybrid": -4.86, "r²SCAN+rVV10": -4.83, "rev-vdW-DF2": -4.83, "r²SCAN+rVV10 with spin–orbit coupling": -4.83}, "above_the_valence_band_eV": {"HSE06": 1.4, "screened hybrid": 1.65, "r²SCAN+rVV10": 1.19, "rev-vdW-DF2": 1.23, "r²SCAN+rVV10 with spin–orbit coupling": 1.18}, "below_the_conduction_band_eV": {"HSE06": 0.35, "screened hybrid": 0.59, "r²SCAN+rVV10": 0.11, "rev-vdW-DF2": 0.08, "r²SCAN+rVV10 with spin–orbit coupling": 0.11}}], "agreement_of_the_methods": "HSE06, r²SCAN+rVV10 and rev-vdW-DF2 agree on the sign of the formation energy from the elements, and span 0.99 eV, or 15% of the largest. HSE06, screened hybrid, r²SCAN+rVV10 and rev-vdW-DF2 agree on its charge at mid-gap. From the vacuum, the 4 functionals' (+1/0) levels span 0.10 eV, or 6% of HSE06's gap. From the vacuum, the 4 functionals' (0/-1) levels span 0.05 eV, or 3% of HSE06's gap.", "states": [{"charge": 1, "method": "HSE06", "net_spin_μB": 1, "structure": "One S lies 0.81 Å sideways from a site of Mo, with 4 S at 2.29 (×2) and 2.31 (×2) Å and 2 Mo at 2.63 Å. From it, that site's other neighbours are 2 S at 3.27 Å.", "largest_moments_μB": ["Mo 0.26", "Mo 0.25", "Mo 0.24", "Mo 0.24"], "Bader_charges_e": ["S +0.11"], "one_electron_levels_in_the_gap_eV": {"HSE06": ["0.98: up, empty, 53% on S, 47% on Mo", "1.48: up, empty, 76% on Mo, 24% on S", "0.65: down, empty, 70% on Mo, 30% on S", "1.43: down, empty, 57% on Mo, 43% on S"], "r²SCAN+rVV10 with spin–orbit coupling": ["0.18: empty", "0.58: empty", "0.86: empty", "1.04: empty"]}, "charge_correction_eV": 0.73, "nearest_atoms": ["S 0.00 0.00 0.00", "S 1.00 -1.39 1.52", "S 1.00 -1.40 -1.52", "S -0.71 1.58 1.52", "S -0.72 1.58 -1.52", "S -2.50 -1.44 1.54", "S -2.50 -1.44 -1.54", "Mo 2.60 -0.39 0.00", "Mo 0.96 2.45 0.00", "Mo -2.30 2.48 0.00", "Mo -4.00 -0.49 0.00", "Mo 0.99 -3.23 0.00", "Mo -2.43 -3.21 0.00", "S 2.57 1.49 1.54", "S 2.57 1.49 -1.54"], "next_states_found": [{"higher_by_eV": {"HSE06": 0.02}, "net_spin_μB": 1, "structure": "One S lies 0.86 Å sideways from a site of Mo, with 4 S at 2.29 (×2) and 2.31 (×2) Å and 2 Mo at 2.59 Å. From it, that site's other neighbours are 2 S at 3.12 Å."}, {"higher_by_eV": {"HSE06": 0.35}, "net_spin_μB": 3, "structure": "One S lies 0.83 Å sideways from a site of Mo, with 4 S at 2.30 (×2) and 2.33 (×2) Å and 2 Mo at 2.61 Å. From it, that site's other neighbours are 2 S at 3.10 Å."}]}, {"charge": 0, "method": "HSE06", "net_spin_μB": 0, "structure": "One S lies 0.84 Å sideways from a site of Mo, with 4 S at 2.30 Å and 2 Mo at 2.61 Å. From it, that site's other neighbours are 2 S at 3.25 Å.", "Bader_charges_e": ["S +0.09"], "one_electron_levels_in_the_gap_eV": {"HSE06": ["0.20: filled, 70% on Mo, 30% on S", "1.30: empty, 52% on Mo, 48% on S"], "r²SCAN+rVV10 with spin–orbit coupling": ["0.07 (×2): filled", "0.87 (×2): empty"]}, "nearest_atoms": ["S 0.00 0.00 0.00", "S 0.97 -1.43 1.51", "S 0.97 -1.43 -1.51", "S -0.75 1.56 1.52", "S -0.75 1.57 -1.52", "S -2.48 -1.43 1.52", "S -2.48 -1.43 -1.52", "Mo 2.57 -0.44 0.00", "Mo 0.90 2.45 0.00", "Mo -4.01 -0.49 0.00", "Mo -2.43 -3.22 0.00", "Mo -2.35 2.45 0.00", "Mo 0.94 -3.25 0.00", "S 2.52 1.46 1.53", "S 2.52 1.46 -1.53"], "next_states_found": [{"higher_by_eV": {"HSE06": 0.34}, "net_spin_μB": 2, "structure": "One S lies 0.79 Å sideways from a site of Mo, with 4 S at 2.29 and 2.31 (×3) Å and 2 Mo at 2.63 Å. From it, that site's other neighbours are 2 S at 3.27 Å."}]}, {"charge": -1, "method": "HSE06", "net_spin_μB": 1, "structure": "One S lies 0.82 Å sideways from a site of Mo, with 4 S at 2.30 Å and 2 Mo at 2.62 Å. From it, that site's other neighbours are 2 S at 3.23 Å.", "largest_moments_μB": ["Mo 0.47", "Mo 0.47", "Mo -0.16", "Mo -0.16", "S 0.08", "S 0.08"], "Bader_charges_e": ["S +0.13"], "one_electron_levels_in_the_gap_eV": {"HSE06": ["0.04: up, filled, 93% on S, 7% on Mo", "0.13: up, filled, 70% on Mo, 30% on S", "0.81: up, filled, 52% on S, 48% on Mo", "0.02: down, filled, 52% on S, 48% on Mo", "0.26: down, filled, 93% on S, 7% on Mo", "0.47: down, filled, 70% on Mo, 30% on S", "1.73: down, empty, 60% on Mo, 40% on S"], "r²SCAN+rVV10 with spin–orbit coupling": ["0.12 (×2): filled", "0.25: filled", "0.36: filled", "0.80: filled", "1.25: empty"]}, "charge_correction_eV": 0.72, "nearest_atoms": ["S 0.00 0.00 0.00", "S 0.98 -1.40 1.54", "S -0.72 1.56 1.54", "S 0.99 -1.40 -1.54", "S -0.72 1.56 -1.54", "S -2.46 -1.42 1.53", "S -2.46 -1.42 -1.53", "Mo 2.58 -0.43 0.00", "Mo 0.92 2.45 0.00", "Mo -3.99 -0.47 0.00", "Mo -2.41 -3.22 0.00", "Mo -2.33 2.46 0.00", "Mo 0.96 -3.25 0.00", "S 2.53 1.47 1.53", "S 2.54 1.47 -1.53"]}], "lowest_neutral_shapes_of_the_search": [{"method": "r²SCAN+rVV10, roughly, in the small cell", "above_the_lowest_eV": 0.0, "net_spin_μB": 0, "structure": "One S lies 0.82 Å sideways from a site of Mo, with 4 S at 2.32 Å and 2 Mo at 2.64 Å. From it, that site's other neighbours are 2 S at 3.22 Å."}, {"method": "r²SCAN+rVV10, roughly, in the small cell", "above_the_lowest_eV": 1.05, "net_spin_μB": 0, "structure": "One S lies 0.06 Å along the normal and 0.94 Å sideways from a site of Mo, with 4 S at 2.31 (×2) and 2.37 (×2) Å and 2 Mo at 2.54 and 2.57 Å. From it, that site's other neighbours are 2 S at 2.76 and 3.02 Å. Of the host's atoms, these have drawn together: S–S from 3.07 to 2.08 Å."}, {"method": "r²SCAN+rVV10, roughly, in the small cell", "above_the_lowest_eV": 1.19, "net_spin_μB": 0, "structure": "One S lies 0.90 Å along the normal from a site of Mo, with 3 S at 2.06 and 2.17 (×2) Å. From it, that site's other neighbours are 3 S at 3.06, 3.10 and 3.14 Å."}], "run_times": ["r²SCAN+rVV10 single point in our DFT code (48 atoms): 21 s on 4 vCPUs (Intel Xeon).", "r²SCAN+rVV10 rough relaxations of the search, up to eight in turn, in our DFT code, 17 runs (48 atoms): 27 to 1,303 s each on 4 vCPUs (AMD EPYC, Intel Xeon).", "relaxations with a learned potential, and not DFT (48 atoms): 11 s on one shared H100.", "relaxations with the learned potential PET-MAD, and not DFT (48 atoms): 67 s on 16 vCPUs (Intel Xeon).", "r²SCAN+rVV10 single point in our DFT code, 6 runs (108 atoms): 26 to 196 s each on 16 vCPUs (AMD EPYC, Intel Xeon).", "r²SCAN+rVV10 relaxation in our DFT code, 11 runs (108 atoms): 41 to 314 s each on 16 vCPUs (AMD EPYC, Intel Xeon).", "HSE06 single point in our DFT code (108 atoms): 9 s on one H200.", "HSE06 relaxation in our DFT code, 6 runs (108 atoms): 152 to 417 s each on 16 vCPUs (AMD EPYC, AMD EPYC 9755, Intel Xeon).", "HSE06 relaxation in our DFT code, 2 runs (108 atoms): 15 to 16 s each on one H100.", "HSE06 search for a lower electronic state in our DFT code, 6 runs (108 atoms): 30 to 58 s each on one H100.", "r²SCAN+rVV10 search for a lower electronic state in our DFT code, 6 runs (108 atoms): 139 to 1,489 s each on 16 vCPUs (AMD EPYC, Intel Xeon).", "screened hybrid single point in our DFT code (108 atoms): 485 s on 16 vCPUs (AMD EPYC).", "screened hybrid single point with a search for a lower electronic state in our DFT code, 4 runs (108 atoms): 47 to 83 s each on one H100.", "rev-vdW-DF2 single point in our DFT code (108 atoms): 69 s on 16 vCPUs (Intel Xeon).", "rev-vdW-DF2 relaxation with a search for a lower electronic state in our DFT code, 4 runs (108 atoms): 52 to 151 s each on 16 vCPUs (AMD EPYC, Intel Xeon).", "r²SCAN+rVV10 spin–orbit single point in our DFT code (108 atoms): 188 s on 32 vCPUs (Intel Xeon).", "r²SCAN+rVV10 spin–orbit single point with a search for a lower electronic state in our DFT code, 4 runs (108 atoms): 18 to 31 s each on one H100."]}